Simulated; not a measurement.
{"material": "amorphous In₃₅Zn₂₇Sn₂₆Hf₁₂ oxide", "family": "amorphous oxide semiconductors", "design": {"base": "In", "second": "Zn", "second_percent": 27, "third": "Hf", "third_percent": 12, "fourth": "Sn", "fourth_percent": 26}, "nominal_atomic_percent": {"Hf": 4.7, "In": 13.7, "O": 60.86, "Sn": 10.18, "Zn": 10.57}, "method": "One cell of this glass, which learned potentials quenched from the melt and DFT then relaxed. One cell's values scatter about the glass's. Springs kept the hot anions from pairing. So fast a quench leaves more disorder than a real glass has, and the composition may really crystallise or unmix. VASP then calculated the cells in r²SCAN+rVV10 at one k-point, without spin. A cell counts as relaxed if no force is over 0.15 eV/Å. A learned potential proposes how the ions follow a strain or a field, and directions in which it slides are pinned. That can leave one cell's modulus a fifth too high. The moduli are Voigt's averages, an upper bound. Neighbours are counted within 1.32 times the cation's usual distance to its three nearest anions, and their means are over the cations. The mean bond length averages each kind of bond's median. The formation energy is from the elements' crystals and molecules, whose runs had their own cutoff and k-meshes, with no correction. The electrons' responses are plain r²SCAN's. ε∞ is from our DFT code, by perturbation theory on a 3×3×3 mesh, with the cells as VASP had relaxed them. The ions' part of κ is VASP's, with Born charges from a finite field at one k-point. The spectrum is VASP's, of independent electrons on a 3×3×3 mesh, with the empty bands raised by HSE06's shift. Tauc's line is fitted where α is 30,000 to 200,000 per cm, and no gap is given where it ends well below the cells' lowest transitions. The index is at 633 nm, from our DFT code's ε∞, with that spectrum's dispersion.", "check_against_measurements": {"summary": "Against measurements on dense films and bulk glasses of oxides and oxynitrides, this method's mean error, and its root-mean-square error in a change, were: density 1% low and 5% (45 cases); Young's modulus 18% low and 21% (29 cases); index 1% high and 3% (34 cases); dielectric constant κ 3% low and 37% (76 cases); Tauc gap 13% low and 23% (31 cases, and 1 with no value). Over amorphous materials of all sorts, they were 1% high and 2% for 50 bond lengths, and 1% high and 13% for 53 coordination numbers. No formation energy or thermal conductivity was compared. Those cases had ε∞ from VASP's finite field at one k-point, so the index and κ with our DFT code's ε∞ haven't been compared with measurements.", "properties": {"density": {"bar": "met", "least_change_taken_as_resolved": "12%"}, "Young's modulus": {"bar": "missed, with an error in a change of 21% (23% among films), against a bar of 11% and 64% for predicting no change", "least_change_taken_as_resolved": "26%"}, "refractive index": {"bar": "missed, with an error in a change of 4.1% among films, against a bar of 3.5% and 19% for predicting no change", "least_change_taken_as_resolved": "7%"}, "dielectric constant κ": {"bar": "missed, with an error in a change of 37% (45% among films), against a bar of 15% and 90% for predicting no change", "least_change_taken_as_resolved": "57%"}, "mean bond length": {"bar": "missed, with an error in a change of 2.7% among films, against a bar of 2% and 22% for predicting no change", "least_change_taken_as_resolved": "4%"}, "mean coordination number": {"bar": "missed, with an error in a change of 13% (15% among films), against a bar of 10% and 69% for predicting no change", "least_change_taken_as_resolved": "17%"}}}, "atoms_in_the_cell": {"Hf": 5, "In": 14, "O": 62, "Sn": 10, "Zn": 11}, "density_g_per_cm3": 7.001, "youngs_modulus_gpa": 119.221, "mean_coordination": 5.45, "mean_bond_length_angstrom": 2.086, "formation_energy_ev_per_atom": -2.011, "static_dielectric_constant": 15.234, "refractive_index": 2.144, "bulk_modulus_gpa": 121.424, "shear_modulus_gpa": 44.607, "electronic_dielectric_constant": 4.378, "hse06_gap_between_levels_at_gamma_ev": 2.242, "failures": [], "structure_from_the_learned_potential": {"cubic_cell_side_angstrom": 10.864, "positions_angstrom": {"Hf": [[5.962, 1.433, 6.216], [9.332, 9.48, 6.992], [5.576, 10.081, 1.323], [0.672, 6.935, 2.043], [3.049, 4.515, 10.61]], "In": [[1.409, 1.624, 0.241], [6.461, 7.228, 6.833], [4.326, 7.23, 2.015], [7.277, 9.905, 4.449], [0.967, 6.815, 9.629], [6.483, 4.637, 1.198], [8.012, 1.836, 0.289], [9.382, 6.777, 4.509], [0.612, 3.994, 5.941], [5.921, 3.65, 8.696], [1.819, 1.4, 4.274], [1.737, 9.031, 7.389], [9.14, 1.531, 8.066], [4.518, 2.109, 2.431]], "O": [[1.699, 4.757, 8.958], [9.898, 5.367, 5.875], [10.811, 8.751, 8.591], [7.565, 9.381, 2.37], [5.681, 10.363, 10.083], [6.334, 3.116, 10.652], [5.896, 8.669, 5.417], [5.904, 8.097, 0.747], [0.18, 9.276, 2.527], [10.111, 5.681, 9.362], [6.045, 1.021, 4.186], [5.494, 7.993, 8.715], [2.402, 7.997, 2.466], [6.004, 3.588, 2.95], [7.307, 2.579, 7.5], [0.182, 2.713, 4.288], [3.285, 2.827, 4.008], [3.881, 0.335, 1.661], [1.315, 1.0, 2.234], [9.472, 0.327, 0.591], [4.854, 9.122, 3.046], [8.739, 8.612, 5.205], [8.076, 8.023, 7.9], [0.641, 7.092, 4.184], [2.722, 7.641, 8.677], [8.835, 10.486, 8.886], [0.499, 3.469, 0.423], [7.439, 5.801, 5.255], [3.076, 2.434, 9.983], [1.923, 6.01, 0.544], [5.583, 3.509, 5.569], [2.375, 10.266, 4.066], [10.012, 3.408, 7.377], [4.549, 2.303, 7.646], [0.217, 9.033, 6.102], [7.429, 6.046, 10.853], [2.023, 2.243, 6.379], [4.622, 5.632, 0.645], [2.909, 10.485, 8.372], [1.246, 10.396, 10.81], [0.16, 7.932, 0.321], [6.417, 6.274, 2.704], [8.475, 8.505, 10.65], [2.391, 5.036, 6.095], [4.875, 6.09, 6.172], [10.126, 0.497, 6.597], [8.604, 3.134, 1.947], [4.343, 0.237, 6.024], [0.713, 1.824, 8.968], [8.756, 0.569, 3.71], [3.27, 3.42, 1.413], [6.568, 1.081, 1.66], [2.947, 8.207, 5.843], [9.03, 2.802, 9.7], [7.258, 5.294, 7.986], [9.36, 6.812, 2.408], [3.816, 5.779, 3.594], [7.423, 0.003, 6.437], [3.614, 9.027, 0.497], [4.424, 5.085, 9.045], [8.258, 2.881, 5.048], [0.753, 4.994, 2.78]], "Sn": [[2.663, 1.663, 8.197], [5.643, 5.235, 4.437], [7.739, 7.535, 1.446], [4.073, 9.218, 9.458], [10.203, 9.625, 10.349], [10.769, 3.788, 9.362], [2.107, 9.962, 1.808], [4.137, 9.491, 4.901], [7.494, 2.15, 3.323], [8.261, 4.3, 6.512]], "Zn": [[3.657, 3.458, 5.893], [0.78, 9.036, 4.341], [2.432, 6.582, 4.853], [9.466, 10.33, 2.308], [7.201, 9.315, 9.34], [9.745, 1.52, 5.087], [10.492, 3.576, 2.234], [8.449, 6.535, 9.203], [3.457, 5.96, 7.56], [5.578, 6.581, 10.06], [2.528, 4.353, 2.918]]}}, "structure_relaxed_by_dft": {"cubic_cell_side_angstrom": 10.858, "positions_angstrom": {"Hf": [[5.976, 1.444, 6.215], [9.321, 9.47, 6.974], [5.564, 10.083, 1.315], [0.664, 6.934, 2.038], [3.051, 4.511, 10.612]], "In": [[1.405, 1.623, 0.243], [6.468, 7.216, 6.824], [4.321, 7.221, 2.015], [7.257, 9.891, 4.427], [0.969, 6.816, 9.616], [6.484, 4.627, 1.2], [7.998, 1.83, 0.28], [9.384, 6.771, 4.502], [0.614, 3.993, 5.932], [5.921, 3.657, 8.691], [1.806, 1.404, 4.273], [1.726, 9.042, 7.387], [9.161, 1.525, 8.07], [4.508, 2.115, 2.45]], "O": [[1.703, 4.747, 8.957], [9.902, 5.369, 5.878], [10.804, 8.755, 8.584], [7.549, 9.384, 2.346], [5.678, 10.367, 10.076], [6.33, 3.111, 10.644], [5.888, 8.657, 5.417], [5.889, 8.091, 0.739], [0.185, 9.271, 2.526], [10.108, 5.684, 9.343], [6.029, 1.028, 4.183], [5.494, 8.0, 8.699], [2.399, 7.992, 2.46], [6.002, 3.593, 2.959], [7.314, 2.569, 7.512], [0.162, 2.71, 4.282], [3.273, 2.832, 4.018], [3.874, 0.343, 1.674], [1.313, 1.004, 2.236], [9.464, 0.332, 0.587], [4.852, 9.125, 3.044], [8.714, 8.601, 5.193], [8.076, 8.021, 7.89], [0.641, 7.086, 4.17], [2.726, 7.654, 8.674], [8.83, 10.476, 8.878], [0.498, 3.471, 0.427], [7.445, 5.781, 5.24], [3.08, 2.43, 9.988], [1.92, 6.008, 0.542], [5.584, 3.5, 5.57], [2.382, 10.269, 4.078], [10.015, 3.404, 7.377], [4.557, 2.302, 7.649], [0.203, 8.976, 6.097], [7.419, 6.037, 10.848], [2.017, 2.245, 6.378], [4.621, 5.619, 0.648], [2.905, 10.491, 8.37], [1.237, 10.392, 10.809], [0.16, 7.929, 0.316], [6.42, 6.277, 2.705], [8.47, 8.49, 10.632], [2.391, 5.035, 6.097], [4.88, 6.082, 6.162], [10.167, 0.481, 6.605], [8.591, 3.134, 1.943], [4.369, 0.225, 6.048], [0.711, 1.825, 8.964], [8.743, 0.565, 3.7], [3.271, 3.424, 1.422], [6.556, 1.08, 1.66], [2.941, 8.204, 5.85], [9.03, 2.803, 9.702], [7.258, 5.296, 7.976], [9.355, 6.813, 2.396], [3.82, 5.774, 3.594], [7.454, 0.01, 6.416], [3.618, 9.049, 0.492], [4.418, 5.087, 9.041], [8.242, 2.859, 5.058], [0.743, 4.994, 2.781]], "Sn": [[2.665, 1.67, 8.197], [5.645, 5.225, 4.431], [7.731, 7.531, 1.437], [4.069, 9.219, 9.445], [10.194, 9.62, 10.342], [10.764, 3.791, 9.364], [2.109, 9.96, 1.804], [4.134, 9.487, 4.908], [7.489, 2.149, 3.319], [8.267, 4.294, 6.512]], "Zn": [[3.656, 3.452, 5.906], [0.792, 9.035, 4.342], [2.427, 6.58, 4.847], [9.461, 10.319, 2.302], [7.193, 9.312, 9.322], [9.732, 1.489, 5.094], [10.486, 3.556, 2.251], [8.448, 6.546, 9.207], [3.459, 5.974, 7.551], [5.569, 6.583, 10.051], [2.519, 4.359, 2.928]]}}, "run_times": ["r²SCAN response to a field in our DFT code, 4 runs (100 to 102 atoms): 33 to 39 s each on one H100."]}